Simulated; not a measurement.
{"formula": "Sc5HfIn2", "space_group": "Pbam", "property": "magnetic ground state among collinear orders", "method": {"name": "r²SCAN", "program": "dft", "known_error": "On metals with no moment on V to Ni or in an f shell in our tests, it told rightly whether a magnet has a net moment or is an antiferromagnet in 4 of 7, gave moments to 7 of 18 that have no magnetic order, and made weak magnets' moments several times too large. Its competing phases and elements may have used any of our builds. Put on one zero, their energies agreed within 0.13 meV per atom in nine of ten, but about one magnetic run in fifty ended in another state."}, "notes": ["The moments are spins alone, and a site's is that within a sphere whose radius is about 0.4 of its atom's shortest bond.", "A label such as Sc1 counts that element's sites, in the structure's order.", "The values with spin–orbit coupling rest on a further run, with no atom moved and the spins started along c. All the others leave it out.", "The polarisation is averaged over about 0.1 eV.", "r²SCAN can give a metal moments that are too large, or that the real one lacks, and can choose the wrong order."], "caution": "Some of these results are doubtful; see the notes after them.", "structure": {"cell": {"a": 6.38, "b": 12.761, "c": 4.495}, "sites": [["Sc", "2a", 0, 0, 0], ["Sc", "4g", -0.0024, 0.251, 0], ["Sc", "4h", 0.2474, 0.6229, 0.5], ["Hf", "2c", 0, 0.5, 0], ["In", "4h", 0.2506, 0.875, 0.5]], "relaxed_in": "r²SCAN", "starting_structure": "a calculated one from the Alexandria database"}, "values": {"magnetic_order": "ferromagnetic", "kind_of_order_is_decided_in_this_method": true, "net_moment_μB_per_formula_unit": 4.28, "magnetisation_T": 0.27, "site_moments_μB": {"Sc1": 0.48, "Sc2": 0.52, "Sc3": 0.49, "Hf": 0.64, "In": -0.06}, "spin_polarisation_at_fermi_level_percent": 41, "with_spin_orbit": {"sizes_of_spin_moments_μB": {"Sc": 0.5, "Hf": 0.63}, "net_spin_moment_μB_per_formula_unit": 4.3}, "without_it_on_the_same_k_points": {"sizes_of_spin_moments_μB": {"Sc": 0.5, "Hf": 0.64}, "net_spin_moment_μB_per_formula_unit": 4.3}, "list_of_orders": [{"order": "parallel spins", "energy_meV_per_magnetic_atom": 0}, {"order": "spins opposed in none of the Hf–Sc1 pairs at 3.19 Å, none of the Sc3–Sc3 pairs at 4.50 Å and all at 4.55 Å (0.3 to 0.6 μB on only 3/5 of the Sc)", "energy_meV_per_magnetic_atom": 20}, {"order": "spins opposed in 2/3 of the Sc3–Sc3 pairs at 4.50 Å and none at 4.55 Å (0.5 μB on only 2/5 of the Sc and 0.1 μB on Hf)", "energy_meV_per_magnetic_atom": 21}]}, "ground_state": {"method": "r²SCAN", "program": "dft", "energy_above_hull_meV_per_atom": 63}, "notes_on_the_results": {"notes": ["By their coarse meshes of k-points, the list's energies can be several meV off.", "This is the lowest state found from 40 collinear starts. The list's distances and energies, per Sc or Hf atom, are from rougher runs with fewer k-points, on the structure relaxed from parallel spins. With the two compared states relaxed and with the full k-points, the best other state (spins opposed in half of the Sc2–Sc3 pairs at 3.18 Å, 2/3 of Sc3–Sc3 at 4.50 Å and none at 4.55 Å) lies 18.2 meV per Sc or Hf atom higher. The list leaves out further states, from +21 up."]}}